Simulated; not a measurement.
{"formula": "Ag2MnSnTe4", "space_group": "I-42m", "property": "Bader charges", "method": {"name": "r²SCAN+rVV10, with Bader's analysis of the density", "program": "our DFT code", "known_error": "In our tests on over 100 crystals, our DFT code's and VASP's mean charges of an element differed by 0.01 e in the median, and by about 0.3 e at most, in perchlorates, where our DFT code's match a calculation with all the electrons."}, "notes": ["A Bader charge is not an oxidation state: in a salt it's usually smaller, and in an alloy it also counts how the atoms share the space.", "Our own script averages the atoms' charges, and gives any maximum of the density on a bond between two like atoms of a non-metal or metalloid to those atoms.", "The values leave out spin–orbit coupling.", "The remaining notes are on the crystal's structure and ground state.", "The ground state's band edges weren't searched for again with spin–orbit coupling, so its gap with that may be too wide. The ground state's two gaps alone don't show whether spin–orbit coupling has inverted the bands.", "Without a U, the gap in r²SCAN+rVV10 of a compound with moments on an open d shell can be several times too narrow.", "With spin–orbit coupling a gap in r²SCAN+rVV10 is usually too narrow, unless the bands are inverted, so it needn't be nearer the real one than the gap without.", "r²SCAN+rVV10 can choose the wrong magnetic order, or give one to a crystal that really has none."], "structure": {"cell": {"a": 6.328, "c": 12.926}, "sites": [["Ag", "4d", 0, 0.5, 0.25], ["Mn", "2a", 0, 0, 0], ["Sn", "2b", 0, 0, 0.5], ["Te", "8i", 0.2464, 0.2464, 0.1252]], "relaxed_in": "r²SCAN+rVV10", "starting_structure": "a calculated one from the Materials Project"}, "values": {"mean_charges_e": {"Ag": 0.13, "Mn": 0.96, "Sn": 0.82, "Te": -0.51}, "mean_basin_volumes_Å3": {"Ag": 25.1, "Mn": 17.7, "Sn": 26.4, "Te": 41.1}}, "ground_state": {"method": "r²SCAN+rVV10", "program": "our DFT code", "energy_above_hull_meV_per_atom": 44, "magnetic_order": "antiferromagnetic"}, "run_times": {"this_property": ["Our DFT code, r²SCAN+rVV10 single point with Bader charges (16 atoms, 256 k-points, spin-polarised): 2.5 min on 16 vCPUs (AMD EPYC)."]}}